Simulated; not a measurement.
{"formula": "C11H19ClN2Pd", "space_group": "P-1", "property": "relaxed structure and formation energy", "method": {"name": "r²SCAN+rVV10", "program": "dft", "known_error": "On molecular and organic crystals with hydrogen in our tests, none with a Hubbard U, it put 14 formation energies 0.1 eV per atom below their measured enthalpies, and made volumes 5% too small, on average. Its competing phases and elements may have used any of our builds. Put on one zero, their energies agreed within 0.13 meV per atom in nine of ten, but about one magnetic run in fifty ended in another state."}, "notes": ["The hull is built from a list of measured and predicted phases of these elements, in the same method. Most of those were relaxed by a learned potential and then loosely by DFT, which in a few left the potential's cell as it was.", "In our tests the cohesive energies of 22 transition metals missed by 0.4 eV per atom on average, and a compound carries its elements' errors in proportion.", "The formation energy leaves out zero-point energy, which matters with so much hydrogen, and in our tests those of compounds rich in N–H bonds lay 0.06 to 0.19 eV per atom below their measured enthalpies.", "The cohesive energy is relative to free atoms, and not to free molecules.", "An organic compound can lie far above the hull and still keep, since its bonds change only over high barriers.", "The groups are judged by their atoms' distances, and leave out bonds to metals.", "A label such as N1 counts that element's sites, in the structure's order.", "The formation energy is relative to N₂ molecules, H₂ molecules, fcc Pd (ferromagnetic in r²SCAN+rVV10, unlike the real metal; the moments lower that metal by about 10 meV per Pd atom), graphite and Cl₂ molecules.", "Our list of phases has no other structure of this formula, so none was compared.", "In a crystal of molecules, the gap in r²SCAN+rVV10 was typically 35 to 45% narrower than by G₀W₀ in our tests."], "values": {"formation_energy_eV_per_atom": -0.146, "energy_above_hull_meV_per_atom": 135, "cohesive_energy_eV_per_atom": 4.4, "band_gap_eV": 2.76, "gap_is_direct": false, "least_direct_gap_eV": 2.81, "density_g_per_cm3": 1.8, "volume_Å3_per_atom": 8.73, "magnetic_order": "none", "covalent_groups_of_non_metals_per_formula_unit": {"C10H16N2": 1, "CH3": 1}, "dimensions_of_bonding": 0, "is_polar": false, "nearest_neighbours_Å": {"N–H": 1.02, "H–C": 1.08, "N–C": 1.34, "Pd–C": 2.01, "Pd–Cl": 2.33}, "neighbours": {"N1": "2 C at 1.34 and 1.35 Å (119° apart) and 1 Pd at 2.02 Å", "N2": "1 H at 1.02 Å, 2 C at 1.48 and 1.49 Å (C–N–C 115°) and 1 Pd at 2.21 Å", "H1, H2, H3, H4, H5, H6, H8, H9, H10, H11, H12, H13, H14, H15, H16, H17, H18 and H19": "1 C at 1.08 to 1.10 Å", "H7": "1 N at 1.02 Å, facing 1 Cl at 2.35 Å (N–H···Cl 159°)", "Pd": "1 C at 2.01 Å, 2 N at 2.02 and 2.21 Å and 1 Cl at 2.33 Å [PdCN₂Cl square, angles 79 to 99°]", "C1": "1 H at 1.08 Å, 1 N at 1.34 Å and 1 C at 1.38 Å (N–C–C 122°)", "C2, C6 and C11": "3 H at 1.09 Å and 1 C at 1.52 to 1.53 Å", "C3, C8 and C10": "1 H at 1.08 Å and 2 C at 1.38 to 1.39 Å (C–C–C 119°)", "C4": "1 N at 1.35 Å and 2 C at 1.38 and 1.50 Å", "C5 and C9": "1 H at 1.10 Å, 1 N at 1.48 to 1.49 Å and 2 C at 1.50 to 1.53 Å", "C7": "3 H at 1.09 Å and 1 Pd at 2.01 Å", "Cl": "1 Pd at 2.33 Å"}, "lowest_mixture_of_other_formulas": [{"formula": "CH4", "space_group": "I-43m", "share_of_atoms": 0.441, "formation_energy_eV_per_atom": -0.258, "structure_is_from": "the Materials Project"}, {"formula": "C", "share_of_atoms": 0.235}, {"formula": "NH4Cl", "space_group": "P-43m", "share_of_atoms": 0.176, "formation_energy_eV_per_atom": -0.706, "structure_is_from": "the Materials Project"}, {"formula": "NH3", "space_group": "P2_13", "share_of_atoms": 0.118, "formation_energy_eV_per_atom": -0.365, "structure_is_from": "the Materials Project"}, {"formula": "Pd", "share_of_atoms": 0.029}], "energy_above_that_mixture_meV_per_atom": 135}, "structure": {"cell": {"a": 7.688, "b": 8.198, "c": 10.283, "alpha": 90.22, "beta": 86.87, "gamma": 66.58}, "sites": [["N", "2i", 0.0723, 0.2295, 0.3966], ["N", "2i", 0.1894, 0.3186, 0.1657], ["H", "2i", 0.0403, 0.8577, 0.8574], ["H", "2i", 0.0664, 0.6761, 0.424], ["H", "2i", 0.1246, 0.0932, 0.0056], ["H", "2i", 0.1445, 0.9264, 0.12], ["H", "2i", 0.1329, 0.6568, 0.203], ["H", "2i", 0.1352, 0.0614, 0.6953], ["H", "2i", 0.1706, 0.3416, 0.0686], ["H", "2i", 0.3036, 0.584, 0.5203], ["H", "2i", 0.2665, 0.5787, 0.0538], ["H", "2i", 0.3144, 0.3626, 0.5324], ["H", "2i", 0.3371, 0.3801, 0.3093], ["H", "2i", 0.3853, 0.046, 0.1509], ["H", "2i", 0.3761, 0.6286, 0.1864], ["H", "2i", 0.3687, 0.6664, 0.8323], ["H", "2i", 0.3986, 0.8132, 0.5704], ["H", "2i", 0.4371, 0.4427, 0.6412], ["H", "2i", 0.4542, 0.8494, 0.3319], ["H", "2i", 0.4068, 0.8644, 0.8177], ["H", "2i", 0.4652, 0.7403, 0.9617], ["Pd", "2i", 0.0776, 0.5609, 0.7116], ["C", "2i", 0.0469, 0.2136, 0.5252], ["C", "2i", 0.1081, 0.0682, 0.1088], ["C", "2i", 0.1604, 0.066, 0.5911], ["C", "2i", 0.2176, 0.0992, 0.329], ["C", "2i", 0.2385, 0.1272, 0.1855], ["C", "2i", 0.2739, 0.5741, 0.1598], ["C", "2i", 0.3093, 0.4793, 0.5872], ["C", "2i", 0.3069, 0.9305, 0.5219], ["C", "2i", 0.3364, 0.383, 0.2027], ["C", "2i", 0.337, 0.9487, 0.3892], ["C", "2i", 0.4644, 0.7302, 0.8557], ["Cl", "2i", 0.2422, 0.3246, 0.8422]], "relaxed_in": "r²SCAN+rVV10", "before_relaxation": {"source": "a measured one from the Crystallography Open Database", "space_group": "P-1", "cell": {"a": 7.904, "b": 8.476, "c": 10.523, "alpha": 89.22, "beta": 86.48, "gamma": 66.25}, "sites": [["N", "2i", 0.0838, 0.222, 0.3909], ["N", "2i", 0.1911, 0.3154, 0.1633], ["H", "2i", 0.0201, 0.8574, 0.859], ["H", "2i", 0.0284, 0.7116, 0.4356], ["H", "2i", 0.1172, 0.0991, 0.0199], ["H", "2i", 0.1354, 0.9566, 0.1211], ["H", "2i", 0.1565, 0.6266, 0.2087], ["H", "2i", 0.1605, 0.045, 0.6649], ["H", "2i", 0.182, 0.335, 0.078], ["H", "2i", 0.2697, 0.5633, 0.5158], ["H", "2i", 0.2704, 0.5777, 0.0773], ["H", "2i", 0.3193, 0.372, 0.5568], ["H", "2i", 0.3483, 0.3605, 0.2909], ["H", "2i", 0.3637, 0.0636, 0.1473], ["H", "2i", 0.3636, 0.6043, 0.1978], ["H", "2i", 0.3818, 0.6947, 0.8352], ["H", "2i", 0.3934, 0.828, 0.547], ["H", "2i", 0.3988, 0.4859, 0.6282], ["H", "2i", 0.4334, 0.8648, 0.3296], ["H", "2i", 0.4349, 0.8535, 0.8435], ["H", "2i", 0.475, 0.7219, 0.9555], ["Pd", "2i", 0.0661, 0.5672, 0.7133], ["C", "2i", 0.0646, 0.2014, 0.5167], ["C", "2i", 0.105, 0.0772, 0.109], ["C", "2i", 0.1776, 0.0563, 0.5775], ["C", "2i", 0.2213, 0.0971, 0.3225], ["C", "2i", 0.2363, 0.1301, 0.1807], ["C", "2i", 0.2766, 0.5628, 0.1677], ["C", "2i", 0.2938, 0.4863, 0.5867], ["C", "2i", 0.3162, 0.9279, 0.5077], ["C", "2i", 0.3387, 0.3723, 0.1985], ["C", "2i", 0.3392, 0.9494, 0.3783], ["C", "2i", 0.4706, 0.7343, 0.8648], ["Cl", "2i", 0.2285, 0.3344, 0.8383]]}}, "measured": ["Measured at 295 K: a = 7.904 Å, b = 8.476 Å, c = 10.523 Å, α = 89.22°, β = 86.48° and γ = 66.25° (Lin et al., Dalton Transactions, 2009; COD 7002544). The relaxed volume is 7.8% smaller. In the measured cell, the relaxed fractional coordinates put every atom but H within 0.19 Å of its measured place, and every H within 0.40 Å. A measured place of H is often rough, above all where it was found with X-rays, which hardly see H and put it too near the atom that it is bonded to."], "notes_on_the_results": {"notes": ["DFT reaches this structure both by itself and after a learned potential has taken the relaxation's first steps. No distortion of lower symmetry was looked for, except any that an order of spins or orbitals brings, so the crystal may be unstable against one.", "Its volume ends 8% smaller than in the measured structure from which it began. The calculation leaves out thermal and zero-point expansion.", "The strongest bonds, judged by their lengths, form separate PdC₁₁N₂H₁₉Cl groups, and the shortest contact between those is H–H at 2.22 Å. Between atoms other than H it is C–C at 3.30 Å.", "No moments survive from a start with parallel spins.", "The band gap is indirect, from the zone-boundary point k = (0.5, 0, 0.5) to Γ. The least direct gap lies at the zone-boundary point k = (0, 0, 0.5). Here k is in the reciprocal axes of the conventional cell."]}, "run_times": {"relaxation_and_ground_state": ["The learned potential PET-MAD, first guess at the structure, which DFT may not use (68 atoms): 1.9 min on 4 vCPUs (AMD EPYC).", "r²SCAN+rVV10 single point, 2 runs (68 atoms, 18 k-points, spin-polarised): 16 to 17 s each on 16 vCPUs (AMD EPYC).", "r²SCAN+rVV10 relaxation, 4 runs (68 atoms): from 9 s (18 k-points, 2 steps) to 39 s (18 k-points, 15 steps) on 16 vCPUs (AMD EPYC), summing to 97 s.", "r²SCAN+rVV10 single point with band energies, 2 runs (68 atoms, 18 k-points): 15 s (bands at 37 k-points) and 30 s (bands at 88 k-points) on 16 vCPUs (AMD EPYC).", "Together these used 54 vCPU-minutes."]}}